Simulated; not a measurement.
{"formula": "In4As3S", "space_group": "I-42m", "property": "orbital make-up of the electronic states", "method": {"name": "r²SCAN+rVV10, with Löwdin's projections of the states", "program": "our DFT code", "known_error": "In our tests on 61 crystals, our DFT code and VASP agreed within 0.05 eV on a centre and 1 point on a share nine times in ten, but another choice of orbitals often changes a share by 10 to 60% of itself, and typically moves a centre by 0.1 eV, or by 0.3 for an early metal's d and 0.7 for a metal's p."}, "notes": ["Our DFT code projects the states on free atoms' orbitals, made orthogonal by Löwdin's method, and our own script averages over energy, so counts and shares are approximate.", "A shell's centre is the mean energy of the middle 80% of its filled states, over all its element's atoms, and its marks are the means around their 10% and 90% points. Its count includes its share of the bonds, so a formally empty shell has one too.", "Energies are from the Fermi level, and states are counted down to −17 eV. A shell may have gaps between its marks, so its centre is a mean and needn't be a level. Weight in a distant band can pull a mark far out, and the centre too.", "Densities of states are of both spins, and are converged to about 5%, except beside narrow peaks and in dips. Those at the Fermi level are averaged over about 0.1 eV, so beside a steep edge they take in its tail.", "The rest of the states lies in shells that aren't named, such as most elements' outer s, or in no orbital, as between the atoms.", "These states are calculated without spin–orbit coupling, which would split In 5p."], "values": {"filled_shells": {"In 5s": {"electrons_per_atom": 1.1, "centre_eV": -6.96, "lower_mark_eV": -11.9, "upper_mark_eV": -2.7}, "In 5p": {"electrons_per_atom": 1.6, "centre_eV": null, "lower_mark_eV": null, "upper_mark_eV": -2.5}, "As 4s": {"electrons_per_atom": 1.5, "centre_eV": -12.02, "lower_mark_eV": -13.6, "upper_mark_eV": -8.0}, "As 4p": {"electrons_per_atom": 3.7, "centre_eV": -4.08, "lower_mark_eV": -7.1, "upper_mark_eV": -2.5}, "S 3p": {"electrons_per_atom": 4.6, "centre_eV": -5.16, "lower_mark_eV": -7.2, "upper_mark_eV": -3.3}}, "states_at_the_fermi_level_per_eV_per_atom": 0.25, "mean_states_per_eV_per_atom_in_ranges_from_the_fermi_level": {"−1.5 to 0 eV": 0.083, "−0.3 to 0 eV": 0.24, "0 to 0.3 eV": 0.31, "0 to 1.5 eV": 0.6}, "shares_at_the_fermi_level_percent": {"In 5s": 33, "In 5p": 26, "As 4p": 19, "As 4s": 10, "S 3p": 6, "the rest": 7}, "states_at_the_fermi_level_per_eV_per_atom_of_its_element": {"In 5s": 0.16, "In 5p": 0.13, "As 4s": 0.064, "As 4p": 0.12, "S 3p": 0.12}}, "structure": {"cell": {"a": 6.129, "c": 12.191}, "sites": [["In", "8i", 0.2497, 0.2497, 0.375], ["As", "2a", 0, 0, 0], ["As", "4d", 0, 0.5, 0.25], ["S", "2b", 0, 0, 0.5]], "relaxed_in": "r²SCAN+rVV10", "starting_structure": "a calculated one from the Alexandria database"}, "ground_state": {"method": "r²SCAN+rVV10", "program": "our DFT code", "energy_above_hull_meV_per_atom": 112, "magnetic_order": "none"}, "notes_on_the_results": {"notes": ["Part of In 5p lies far down, among the s bands, which pull its lower mark down to −12.8 eV, and can pull its centre too, which comes out at −5.75 eV, so neither is given as a value.", "Within 1.5 eV of the Fermi level the density of states, per eV and atom and averaged over about 0.1 eV, is highest (0.88) at +0.95 eV. Unaveraged, it is under 0.002, as in a gap or a very light band, from about −2.03 to −1.48 eV."]}, "run_times": {"this_property": ["Our DFT code, r²SCAN+rVV10 single point with density of states (8 atoms, 7×7×7 k-mesh, 12×12×12 k-mesh for the density of states): 32 s on 16 vCPUs (AMD EPYC)."]}}